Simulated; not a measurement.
{"formula": "Ce6TaO12", "space_group": "R-3", "property": "band gap", "method": {"name": "HSE06, without phonons or spin–orbit coupling", "program": "dft"}, "notes": ["HSE06 exaggerates a metal's splitting of the spins, and can make a half-metal of one that really has no such gap, or no moments.", "The calculation keeps the crystal's symmetry, so it could miss a gap that needs orbitals or charges to order, or atoms to pair.", "The remaining notes are on the crystal's structure and ground state.", "r²SCAN+U can choose the wrong magnetic order, or give one to a crystal that really has none."], "caution": "Some of these results are doubtful; see the notes after them.", "structure": {"cell": {"a": 10.168, "c": 9.719}, "sites": [["Ce", "18f", 0.0483, 0.2567, 0.6525], ["Ta", "3a", 0, 0, 0], ["O", "18f", 0.0355, 0.2251, 0.402], ["O", "18f", 0.0398, 0.1855, 0.8916]], "relaxed_in": "r²SCAN+U (U = 1 eV on Ce)", "starting_structure": "a calculated one from the Alexandria database"}, "values": {"band_gap_eV": 0.0, "gap_of_one_spin_eV": 5.62, "sizes_of_the_largest_moments_within_atomic_spheres_μB": {"Ce": 0.78}}, "ground_state": {"method": "r²SCAN+U", "program": "dft", "energy_above_hull_meV_per_atom": 0, "band_gap_eV": 0.0, "band_gap_with_spin_orbit_eV": 0.0, "magnetic_order": "ferromagnetic", "kind_of_order_is_decided_in_this_method": false}, "notes_on_the_results": {"notes": ["The bands touch, cross or nearly do, so any gap is under 0.05 eV.", "The band edges aren't followed once the gap has closed, so how far the bands overlap or have crossed is unknown.", "It is a half-metal in HSE06: the minority spin has a gap of 5.62 eV, with the Fermi level about 2.7 eV above the gap's lower edge.", "In r²SCAN+U it is a half-metal too.", "The remaining notes are on the crystal's structure and ground state.", "One compound that might be among its lowest competing phases, Ce₁₆O₂₇ (from the Materials Project, space group P1, with 86 atoms in its primitive cell), went uncalculated, so the energy above the hull may be too low.", "The magnetic order is undecided, since the lowest states are too close to rank with confidence.", "The ground state's Fermi level lies less than 0.1 eV below a gap of about 1.3 eV, with 1 hole between them for every 19 atoms.", "The crystal comes out as a metal with its U, which suits insulators: a U favours moments, and an order of charges or orbitals that would open a gap can be missed."], "on_the_method": {"known_error": "In our tests HSE06 and r²SCAN disagreed on which magnets are half-metals, as on Co₂MnSi and Co₂FeSi, and we have no test of one spin's gap against measurement."}}, "run_times": {"this_property": ["HSE06 single point with band energies, 2 runs (19 atoms, 54 k-points, bands at 6 k-points, spin-polarised): 17 to 43 min each on 16 vCPUs.", "PBEsol+U single point, 2 runs (19 atoms, 3×3×3 k-mesh, spin-polarised): 47 s to 3.6 min each on 4 vCPUs (Intel Xeon).", "PBEsol+U search for the lowest filling of the orbitals (19 atoms, 3×3×3 k-mesh, spin-polarised, light settings): 11 min on 4 vCPUs (Intel Xeon).", "Together these used 17 vCPU-hours."]}}